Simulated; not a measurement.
{"formula": "SrAg2FeF8", "space_group": "P2/m", "property": "Bader charges", "method": {"name": "r²SCAN+U (U = 2.5 eV on Fe), with Bader's analysis of the density", "program": "our DFT code", "known_error": "In our tests on over 100 crystals, our DFT code's and VASP's mean charges of an element differed by 0.01 e in the median, and by about 0.3 e at most, in perchlorates, where our DFT code's match a calculation with all the electrons."}, "notes": ["Sites are numbered by element in the order of the structure's list, and are given only where an element's atoms differ by 0.05 e or more.", "A Bader charge is not an oxidation state: in a salt it's usually smaller, and in an alloy it also counts how the atoms share the space.", "Our own script averages the atoms' charges, and gives any maximum of the density on a bond between two like atoms of a non-metal or metalloid to those atoms.", "The remaining notes are on the crystal's structure and ground state.", "r²SCAN+U can choose the wrong magnetic order, or give one to a crystal that really has none."], "caution": "The crystal's structure or ground state is in some doubt; see the notes after the results.", "structure": {"cell": {"a": 4.524, "b": 7.098, "c": 5.365, "beta": 95.77}, "sites": [["Ag", "2i", 0, 0.2602, 0], ["Sr", "1g", 0.5, 0, 0.5], ["Fe", "1h", 0.5, 0.5, 0.5], ["F", "2m", 0.0268, 0, 0.2402], ["F", "2n", 0.1283, 0.5, 0.2758], ["F", "4o", 0.3924, 0.2948, 0.7139]], "relaxed_in": "r²SCAN+U (U = 2.5 eV on Fe)", "starting_structure": "a calculated one from the Alexandria database"}, "values": {"mean_charges_e": {"Ag": 1.06, "Sr": 1.74, "Fe": 2.14, "F": -0.75}, "charges_of_unlike_sites_e": {"F1": -0.73, "F2": -0.72, "F3": -0.78}, "mean_basin_volumes_Å3": {"Ag": 17.3, "Sr": 16.9, "Fe": 7.4, "F": 13.9}}, "ground_state": {"method": "r²SCAN+U", "program": "our DFT code", "energy_above_hull_meV_per_atom": 59, "magnetic_order": "antiferromagnetic"}, "notes_on_the_results": {"notes": ["The remaining notes are on the crystal's structure and ground state.", "The crystal has moments on Ag, which has no U, and in our tests on such compounds the gap in r²SCAN+U was typically a third of HSE06's."]}, "run_times": {"this_property": ["Our DFT code, r²SCAN+U single point with Bader charges (24 atoms, 120 k-points, spin-polarised): 31 s on 16 vCPUs (AMD EPYC)."]}}